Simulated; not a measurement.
{"formula": "Co3SnB", "space_group": "Pm-3m", "property": "surface energy and work function", "of": {"face": "(1 1 0)", "termination": "half a plane of Co, with CoSnB at 1.36 Å beneath it as cut"}, "method": {"name": "r²SCAN on a slab", "program": "dft", "known_error": "In our r²SCAN tests on four faces of Fe and Ni, work functions were 0.25 to 1.0 eV too low, and Fe's mean surface energy matched measurement; other magnets' are untested."}, "notes": ["The slab was started in the crystal's magnetic order, and no other was tried at the face.", "The surface stress is rough: in our test on one face of a metal, it went from 0.8 to 1.9 N/m with the mesh and the thickness.", "The moments are sizes, for each element's outermost atoms, however deep those lie. Each is within a sphere whose radius is about 0.4 of its atom's shortest bond, so a change in that bond at the face changes the value by that alone.", "The cut leaves half of one plane on each side, and a face that ends in a whole plane can have very different values.", "The cut breaks 28.5 Co–Co (2.73 Å), 28.5 Co–Sn (2.73 Å) and 9.5 Co–B (1.93 Å) bonds per nm², for the two new faces together.", "The slab is bare and stoichiometric. A learned potential (PET-OMat) chose its cut and starting positions, from which r²SCAN relaxed it. A reconstruction may have been missed, and no other thickness was tried.", "The values leave out spin–orbit coupling.", "The remaining notes are on the crystal's structure and ground state.", "r²SCAN puts the magnetic metals Cr, Fe and Co too low in energy beside many of their compounds, so one that has been made can seem unstable, most of all where that element is among its competing phases. r²SCAN puts grey tin, the reference for Sn, about 0.1 eV per atom too far below white tin, the metal (against the real difference in Mehl et al., arXiv:2010.07168). So a metal's formation energy can be about 0.1 eV too high for each Sn atom, as our fit to measured intermetallics also finds, with a wide scatter. That changes its energy above the hull only where elemental Sn is a competing phase.", "r²SCAN can give a metal moments that are too large, or that the real one lacks, and can choose the wrong order."], "values": {"surface_energy_J_per_m2": 2.0, "work_function_eV": 4.24, "tensile_surface_stress_averaged_over_directions_N_per_m": 2.0, "outer_atoms_move_out_from_slab_middle_A": {"Co": -0.18}, "moment_within_spheres_of_topmost_atoms_μB": {"Co": 1.69}, "their_moment_within_spheres_in_the_crystal_μB": {"Co": 1.01}}, "structure": {"cell": {"a": 3.857}, "sites": [["Co", "3c", 0, 0.5, 0.5], ["Sn", "1a", 0, 0, 0], ["B", "1b", 0.5, 0.5, 0.5]], "relaxed_in": "r²SCAN", "starting_structure": "a calculated one from the Alexandria database", "slab": {"atoms": 40, "thickness_A": 10.9, "surface_cell": {"a": 5.45, "b": 7.71, "gamma": 90.0}}}, "ground_state": {"method": "r²SCAN", "program": "dft", "energy_above_hull_meV_per_atom": 136, "magnetic_order": "ferromagnetic"}, "notes_on_the_results": {"notes": ["Another cut of this face gives 2.09 J/m², as the mean of its two sides."]}, "run_times": {"this_property": ["The learned potential PET-OMat, first guess at the structure, which DFT may not use (5 atoms): 12 s on 4 vCPUs (AMD EPYC).", "The learned potential PET-OMat, screening and relaxations of candidate slabs, 3 runs (at most 96 atoms): from 34 s (1 face) to 2.0 min (7 faces) on 16 vCPUs (AMD EPYC), summing to 3.4 min.", "r²SCAN relaxation in a fixed cell (15 atoms, 100 k-points, spin-polarised, cell with vacuum, 4 steps): 42 s on 4 vCPUs (AMD EPYC 9R45).", "r²SCAN relaxation in a fixed cell, 4 runs (spin-polarised, cell with vacuum): from 27 s (25 atoms, 49 k-points, 4 steps) to 1.8 min (50 atoms, 28 k-points, 5 steps) on 16 vCPUs (AMD EPYC), summing to 3.8 min.", "r²SCAN single point, 7 runs (spin-polarised): from 26 s (15 atoms, 225 k-points, cell with vacuum) to 2.3 min (50 atoms, 60 k-points, cell with vacuum) on 16 vCPUs, summing to 8.5 min.", "r²SCAN single point, 3 runs (5 atoms, spin-polarised): from 17 s (3,000 k-points) to 41 s (3,600 k-points) on 4 vCPUs, summing to 83 s.", "Together these used 4.3 vCPU-hours.", "These runs were for 5 cuts of its faces together."]}}